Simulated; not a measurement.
{"series": "Core levels of the products of the adsorption of oxidants on Mo(110), with half a layer of O in threefold hollows (2×1)", "what_changes": "the oxidant", "about": "These values are gathered from the members' own records, and the series may have further members that aren't given here. A pair of members is compared in the methods that have both. The methods disagree on it if two put it in opposite orders, each by more than any stated margin, and it's otherwise too close to tell if one is within that margin. Signs are counted likewise. A percentage is null where the mean size is within the margin. Agreement between methods doesn't show that they're right.", "quantities": [{"quantity": "O 1s binding energy from the Fermi level, in eV", "methods_and_checks": ["Plane-wave PAW DFT in VASP 6.6.1, as the difference of total energies with and without a core hole, corrected on a surface for the hole's periodic images. Each functional takes the same structure, which r²SCAN+rVV10 in our DFT code relaxed, mostly from a learned potential's proposal. Each element's binding energies are tied to one measured line, so the functionals' agreement on their size shows little, and it's their changes between members that test them. The runs have a frozen core, and on our test molecules r²SCAN's 2p shifts of Al, Si, P and S were on average 6 to 7% larger than all-electron PySCF's, by up to 0.6 eV, and some metals' were off by as large a share or more. A small shift whose initial- and final-state parts nearly cancel can be off by a larger one. A member with unlike atoms of an element gives the sort that its note names. Unless the quantity names an element, that atom can be of another element from one member to the next, as the one that binds comes first. Outside metals each face has its own zero, its vacuum level, so a change of binding energy between faces includes that of their potentials, and spectra wouldn't show it as it stands. Members can differ in their site and coverage, and their own records have the known errors."], "members": [{"member": "H2O2", "note": "1s of O in OH, bonded to H, and to 3 Mo of the surface", "r²SCAN": 532.11, "RPBE": 532.09, "PBEsol": 532.25}, {"member": "N2O", "note": "1s of O, bonded to 3 Mo of the surface", "r²SCAN": 530.05, "RPBE": 530.13, "PBEsol": 530.34}], "agreement": {"margin": 0.1, "all methods": {"on_each_member's_sign": {"agree": 2, "disagree": 0}, "on_each_pair's_order": {"agree": 1, "disagree": 0}}, "RPBE against r²SCAN": {"on_each_member's_sign": {"agree": 2, "disagree": 0}, "on_each_pair's_order": {"agree": 1, "disagree": 0}, "mean_difference": 0.03, "mean_absolute_difference_as_percent_of_the_mean_size": 0.0, "mean_absolute_difference_in_changes_between_members_as_percent_of_their_mean_size": 4.9}, "PBEsol against r²SCAN": {"on_each_member's_sign": {"agree": 2, "disagree": 0}, "on_each_pair's_order": {"agree": 1, "disagree": 0}, "mean_difference": 0.215, "mean_absolute_difference_as_percent_of_the_mean_size": 0.0, "mean_absolute_difference_in_changes_between_members_as_percent_of_their_mean_size": 7.3}}}, {"quantity": "shift of the named atom's line from the free molecule's, in eV", "methods_and_checks": ["Plane-wave PAW DFT in VASP 6.6.1, as the difference of total energies with and without a core hole, corrected on a surface for the hole's periodic images. Each functional takes the same structure, which r²SCAN+rVV10 in our DFT code relaxed, mostly from a learned potential's proposal. Each element's binding energies are tied to one measured line, so the functionals' agreement on their size shows little, and it's their changes between members that test them. The runs have a frozen core, and on our test molecules r²SCAN's 2p shifts of Al, Si, P and S were on average 6 to 7% larger than all-electron PySCF's, by up to 0.6 eV, and some metals' were off by as large a share or more. A small shift whose initial- and final-state parts nearly cancel can be off by a larger one. A member with unlike atoms of an element gives the sort that its note names. Unless the quantity names an element, that atom can be of another element from one member to the next, as the one that binds comes first. Outside metals each face has its own zero, its vacuum level, so a change of binding energy between faces includes that of their potentials, and spectra wouldn't show it as it stands. Members can differ in their site and coverage, and their own records have the known errors."], "members": [{"member": "H2O2", "note": "1s of O in OH, bonded to H, and to 3 Mo of the surface; counted from free H2O2's O bonded to H and O", "r²SCAN": -3.67, "RPBE": -3.86, "PBEsol": -3.57}, {"member": "N2O", "note": "1s of O, bonded to 3 Mo of the surface; counted from free N2O's O bonded to N", "r²SCAN": -6.66, "RPBE": -6.61, "PBEsol": -6.33}], "agreement": {"margin": 0.1, "all methods": {"on_each_member's_sign": {"agree": 2, "disagree": 0}, "on_each_pair's_order": {"agree": 1, "disagree": 0}}, "RPBE against r²SCAN": {"on_each_member's_sign": {"agree": 2, "disagree": 0}, "on_each_pair's_order": {"agree": 1, "disagree": 0}, "mean_difference": -0.07, "mean_absolute_difference_as_percent_of_the_mean_size": 2.3, "mean_absolute_difference_in_changes_between_members_as_percent_of_their_mean_size": 8.0}, "PBEsol against r²SCAN": {"on_each_member's_sign": {"agree": 2, "disagree": 0}, "on_each_pair's_order": {"agree": 1, "disagree": 0}, "mean_difference": 0.215, "mean_absolute_difference_as_percent_of_the_mean_size": 4.2, "mean_absolute_difference_in_changes_between_members_as_percent_of_their_mean_size": 7.7}}}, {"quantity": "shift from the substrate's own line, of a surface atom that the species has changed, in eV", "methods_and_checks": ["Plane-wave PAW DFT in VASP 6.6.1, as the difference of total energies with and without a core hole, corrected on a surface for the hole's periodic images. Each functional takes the same structure, which r²SCAN+rVV10 in our DFT code relaxed, mostly from a learned potential's proposal. Each element's binding energies are tied to one measured line, so the functionals' agreement on their size shows little, and it's their changes between members that test them. The runs have a frozen core, and on our test molecules r²SCAN's 2p shifts of Al, Si, P and S were on average 6 to 7% larger than all-electron PySCF's, by up to 0.6 eV, and some metals' were off by as large a share or more. A small shift whose initial- and final-state parts nearly cancel can be off by a larger one. A member with unlike atoms of an element gives the sort that its note names. Unless the quantity names an element, that atom can be of another element from one member to the next, as the one that binds comes first. Outside metals each face has its own zero, its vacuum level, so a change of binding energy between faces includes that of their potentials, and spectra wouldn't show it as it stands. Members can differ in their site and coverage, and their own records have the known errors."], "members": [{"member": "H2O2", "note": "3d5/2 of surface Mo bonded to O and 10 Mo, and to O of the species", "r²SCAN": 0.23, "RPBE": 0.19, "PBEsol": 0.19}, {"member": "N2O", "note": "3d5/2 of surface Mo bonded to O and 10 Mo, and to O of the species", "r²SCAN": 0.37, "RPBE": 0.32, "PBEsol": 0.32}], "agreement": {"margin": 0.1, "all methods": {"on_each_member's_sign": {"agree": 2, "disagree": 0}, "on_each_pair's_order": {"agree": 1, "disagree": 0}}, "RPBE against r²SCAN": {"on_each_member's_sign": {"agree": 2, "disagree": 0}, "on_each_pair's_order": {"agree": 1, "disagree": 0}, "mean_difference": -0.045, "mean_absolute_difference_as_percent_of_the_mean_size": 15.0, "mean_absolute_difference_in_changes_between_members_as_percent_of_their_mean_size": 7.1}, "PBEsol against r²SCAN": {"on_each_member's_sign": {"agree": 2, "disagree": 0}, "on_each_pair's_order": {"agree": 1, "disagree": 0}, "mean_difference": -0.045, "mean_absolute_difference_as_percent_of_the_mean_size": 15.0, "mean_absolute_difference_in_changes_between_members_as_percent_of_their_mean_size": 7.1}}}]}